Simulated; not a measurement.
{"formula": "HoPS4", "space_group": "I4_1/acd", "property": "band gap", "method": {"name": "HSE06, without phonons or spin–orbit coupling", "program": "our DFT code", "known_error": "In our tests on six semiconductors with 4f electrons in the core, HSE06's gap was narrower than the measured one, mostly an edge of absorption, by 0.35 eV on average and by up to 0.6."}, "notes": ["HSE06's band edges were sought on its k-mesh, at points where the ground state's bands lie at or near their edges, and where its own levels pointed to a narrower gap. So a place that symmetry doesn't fix is usually taken from those bands, and is only rough.", "Real 4f levels can lie within the gap, and absorb light below it.", "Coordinates of k are in the reciprocal axes of the conventional cell.", "The remaining notes are on the crystal's structure and ground state.", "A real form can lie above another if it is made at high pressure or temperature. DFT can also misrank two forms, as r²SCAN puts rutile above anatase, and hcp Co above bcc.", "Ho is calculated as trivalent, with its 4f electrons held in the core, so their moment and levels are left out. Its PAW file is pslibrary's, regenerated with an added f projector that was set by agreement with VASP."], "values": {"band_gap_eV": 3.2, "gap_type": "indirect", "valence_top_at": "zone-boundary point k = (0, 0, 1)", "conduction_bottom_at": "near k = (0.27, 0.07, 1)", "least_direct_gap_eV": 3.23, "least_direct_gap_at": "near k = (0.2, 0, 1)"}, "structure": {"origin_choice": 2, "cell": {"a": 10.696, "c": 19.002}, "sites": [["Ho", "8a", 0, 0.25, 0.375], ["Ho", "8b", 0, 0.25, 0.125], ["P", "16e", 0.0375, 0, 0.25], ["S", "32g", 0.066, 0.0046, 0.8397], ["S", "32g", 0.0872, 0.1136, 0.0036]], "relaxed_in": "r²SCAN", "starting_structure": "a calculated one from the Materials Project"}, "ground_state": {"method": "r²SCAN", "program": "our DFT code", "energy_above_hull_meV_per_atom": 6, "band_gap_eV": 2.56, "magnetic_order_without_4f_moments": "none"}, "notes_on_the_results": {"notes": ["At their nearest, the two edges' k-points lie 0.16 Å⁻¹ apart.", "The remaining notes are on the crystal's structure and ground state.", "The crystal lies 6 meV per atom above another structure of this formula, one built by analogy with a form of LuPS₄, in space group P2_1/c."]}, "run_times": {"this_property": ["Our DFT code, HSE06 single point with band energies (48 atoms, 2×2×2 k-mesh, bands at 3 k-points): 4.9 min on 32 vCPUs (AMD EPYC)."]}}